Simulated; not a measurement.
{"formula": "MnPd3Sn", "space_group": "C2/c", "property": "Mössbauer parameters", "of": {"nucleus": "119Sn"}, "method": {"name": "r²SCAN", "program": "dft", "known_error": "In our tests its isomer shifts missed 27 measured ones by 0.12 mm/s on average, and its splittings were typically a quarter off, and too large for tin(II)."}, "notes": ["The parameters are for atoms at rest. Velocities are for the γ ray of 23.87 keV. The splitting has the sign of eQVzz, for the excited level's tabulated quadrupole moment Q of −132 mb (Stone, IAEA, INDC(NDS)-0833, 2021).", "The hyperfine field rests on the calculated magnetic order, leaves out its orbital and dipolar parts, and isn't given as a value. At Sb in Pd₂MnSb it was 15% too large (Phys. Rev. C 13, OSTI 7362589).", "The isomer shift is against CaSnO₃ or SnO₂, from the density at the nucleus by a straight line that is fitted to the measured shifts of 27 sites. How well it ranks similar crystals hasn't been tested.", "Spin–orbit coupling is left out, which can move the gradients at and beside Sn. In our tests it moved some heavy elements' by next to nothing, and Bi's in Bi₂Se₃ by over half.", "The gradients are those of the magnetic state, whose order, uneven filling of the orbitals or slight distortion can give a site a gradient or an asymmetry that the structure's symmetry forbids.", "The remaining notes are on the crystal's structure and ground state.", "r²SCAN can give a metal moments that are too large, or that the real one lacks, and can choose the wrong order."], "caution": "The crystal's structure or ground state is in some doubt; see the notes after the results.", "values": {"sites": {"Sn": {"isomer_shift_mm_per_s": 1.42, "quadrupole_splitting_mm_per_s": -0.23, "Vzz_1e21_V_per_m2": 2.63, "asymmetry": 0.48, "Vzz_axis": "along b", "contact_hyperfine_field_T": null}}}, "structure": {"cell": {"a": 4.618, "b": 15.067, "c": 4.628, "beta": 96.3}, "sites": [["Mn", "4e", 0, 0.1433, 0.25], ["Pd", "4e", 0, 0.5555, 0.25], ["Pd", "4e", 0, 0.75, 0.25], ["Pd", "4e", 0, 0.946, 0.25], ["Sn", "4e", 0, 0.3547, 0.25]], "relaxed_in": "r²SCAN", "starting_structure": "a calculated one from the Alexandria database"}, "ground_state": {"method": "r²SCAN", "program": "dft", "energy_above_hull_meV_per_atom": 31, "magnetic_order": "antiferromagnetic"}, "notes_on_the_results": {"notes": ["At Sn the calculation gives a contact hyperfine field of size 3.3 T.", "By Löwdin's projections, Sn's valence shell holds 1.37 s and 2.98 p electrons, of which the p orbital along the axis of Vzz holds 0.97 electrons, and the two across it 1.01 each on average. These counts move charge from anions to cations, so they compare only between sites with like neighbours, and to about 0.03 electron. In our tests an imbalance of under 0.2 electron followed the gradient poorly. In a few test crystals an s electron was worth about +3.6 mm/s of shift, and a p electron −0.4.", "The remaining notes are on the crystal's structure and ground state.", "In its magnetic order, a distortion shifts atoms by up to 0.02 Å, which is averaged out in the structure that is given."]}, "run_times": {"this_property": ["r²SCAN single point with electric field gradients, 2 runs (20 atoms, spin-polarised): 1.8 min (330 k-points) and 5.3 min (576 k-points) on 16 vCPUs (AMD EPYC).", "r²SCAN single point (20 atoms, 320 k-points, spin-polarised): 2.7 min on 16 vCPUs (AMD EPYC).", "Together these used 2.6 vCPU-hours."]}}